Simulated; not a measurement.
{"formula": "VW2Ir3", "space_group": "Pmmm", "property": "electric field gradients and quadrupole couplings", "method": {"name": "r²SCAN", "program": "dft", "known_error": "These runs use's own PAW data, which differ from the ground state's."}, "notes": ["The gradients are for atoms at rest. Vzz is the tensor's principal value of largest size. A coupling is the size of eQVzz/h, for the isotope's tabulated quadrupole moment Q (Stone, IAEA, INDC(NDS)-0833, 2021). A site's number counts its element's sites in the structure's order.", "Spin–orbit coupling is left out, which can move the gradients at and beside W and Ir. In our tests it moved some heavy elements' by next to nothing, and Bi's in Bi₂Se₃ by over half.", "We haven't compared a gradient at W with measurement, so the known error doesn't cover it."], "caution": "Some of these results are doubtful; see the notes after them.", "structure": {"cell": {"a": 2.754, "b": 3.842, "c": 8.225}, "sites": [["V", "1a", 0, 0, 0], ["W", "2q", 0, 0, 0.329], ["Ir", "1h", 0.5, 0.5, 0.5], ["Ir", "2t", 0.5, 0.5, 0.1634]], "relaxed_in": "r²SCAN", "starting_structure": "a calculated one from the Alexandria database"}, "values": {"sites": {"V": {"Vzz_1e21_V_per_m2": -2.49, "asymmetry": 0.57, "isotope": "51V", "quadrupole_coupling_size_MHz": 3.13, "highest_NQR_line_MHz": 0.648}, "W": {"Vzz_1e21_V_per_m2": -4.97, "asymmetry": 0.93}, "Ir1": {"Vzz_1e21_V_per_m2": -2.97, "asymmetry": 0.57, "Vzz_axis": "along b", "isotope": "191Ir", "quadrupole_coupling_size_MHz": 58.6, "highest_NQR_line_MHz": 30.8}, "Ir2": {"Vzz_1e21_V_per_m2": 1.08, "asymmetry": 0.45, "Vzz_axis": "along b", "isotope": "191Ir", "quadrupole_coupling_size_MHz": 21.2, "highest_NQR_line_MHz": 11.0}}}, "ground_state": {"method": "r²SCAN", "program": "dft", "energy_above_hull_meV_per_atom": 25, "magnetic_order": "none"}, "notes_on_the_results": {"notes": ["At Ir1, a coarser mesh of k-points changes the gradient by 7%.", "At Ir2, a coarser mesh of k-points changes the gradient by 22%.", "By Löwdin's projections in the DFT code, Ir1's d orbitals hold 7.89 electrons, and dxy + dx²−y² − (dxz + dyz)/2 − dz² is +0.02, with z along the axis of Vzz; Ir2's d orbitals hold 7.89 electrons, and dxy + dx²−y² − (dxz + dyz)/2 − dz² is +0.02, with z along the axis of Vzz. These counts move charge from anions to cations, so they compare only between sites with like neighbours, and to about 0.03 electron. A positive imbalance makes Vzz more positive, but uneven p orbitals, which aren't counted, often outweigh it.", "The gradient at Ir1 and Ir2 is less sure than the known error says.", "At V and W, a coarser mesh of k-points may change the gradient by up to a quarter, or by 0.04 × 10²¹ V/m² where it is small.", "Where the asymmetry is near 1, Vzz's sign and axis say little."]}, "run_times": {"this_property": ["r²SCAN single point with electric field gradients (6 atoms, 4,410 k-points): 69 s on 4 vCPUs (Intel Xeon).", "r²SCAN single point with electric field gradients on a coarser k-mesh as a check (6 atoms, 2,184 k-points): 51 s on 4 vCPUs (Intel Xeon).", "r²SCAN single point (6 atoms, 990 k-points): 24 s on 4 vCPUs (AMD EPYC).", "Together these used 9.6 vCPU-minutes."]}}